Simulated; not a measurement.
{"formula": "BaGeSi", "space_group": "P2_13", "property": "relaxed structure and formation energy", "method": {"name": "r²SCAN", "program": "dft", "known_error": "On alloys and other crystals with few anions or none in our tests, it missed measured formation enthalpies by 0.05 eV per atom and volumes by 1.5% on average. Its competing phases and elements may have used any of our builds. Put on one zero, their energies agreed within 0.13 meV per atom in nine of ten, but about one magnetic run in fifty ended in another state."}, "notes": ["A learned potential took the relaxation's first steps, and DFT finished it. No distortion of lower symmetry was looked for, except any that an order of spins or orbitals brings, so the crystal may be unstable against one.", "The hull is built from a list of measured and predicted phases of these elements, in the same method. Most of those were relaxed by a learned potential and then loosely by DFT, which in a few left the potential's cell as it was.", "The formation energy is relative to bcc Ba, diamond Ge and diamond Si.", "Our list of phases has no other structure of this formula, so none was compared.", "The relaxed crystal is itself among the listed phases, one from the Materials Project."], "caution": "Some of these results are doubtful; see the notes after them.", "values": {"formation_energy_eV_per_atom": -0.497, "energy_above_hull_meV_per_atom": 46, "cohesive_energy_eV_per_atom": 4.03, "band_gap_eV": 0.28, "gap_is_direct": false, "least_direct_gap_eV": 0.29, "density_g_per_cm3": 4.94, "volume_Å3_per_atom": 26.68, "magnetic_order": "none", "dimensions_of_bonding": 3, "is_polar": false, "nearest_neighbours_Å": {"Ge–Si": 2.5, "Ba–Si": 3.4}, "neighbours": {"Ba": "4 Si (3 at 3.40 and 1 at 3.48 Å), 7 Ge (3 at 3.43, 1 at 3.55 and 3 at 3.97 Å) and 6 Ba at 4.19 Å [3 more Si at 4.04 Å]", "Ge": "3 Si at 2.50 Å and 4 Ba (3 at 3.43 and 1 at 3.55 Å) [3 more Ba at 3.97 Å]", "Si": "3 Ge at 2.50 Å and 4 Ba (3 at 3.40 and 1 at 3.48 Å) [3 more Ba at 4.04 Å]"}, "lowest_mixture_of_other_formulas": [{"formula": "BaGe2", "space_group": "Pnma", "share_of_atoms": 0.5, "formation_energy_eV_per_atom": -0.631, "structure_is_from": "the Materials Project"}, {"formula": "BaSi2", "space_group": "Pnma", "share_of_atoms": 0.5, "formation_energy_eV_per_atom": -0.456, "structure_is_from": "the Materials Project"}], "energy_above_that_mixture_meV_per_atom": 46}, "structure": {"cell": {"a": 6.841}, "sites": [["Ba", "4a", 0.1216, 0.1216, 0.1216], ["Ge", "4a", 0.421, 0.421, 0.421], ["Si", "4a", 0.8277, 0.8277, 0.8277]], "relaxed_in": "r²SCAN", "before_relaxation": {"source": "a calculated one from the Materials Project", "space_group": "P2_13", "cell": {"a": 6.899}, "sites": [["Ba", "4a", 0.1239, 0.1239, 0.1239], ["Ge", "4a", 0.422, 0.422, 0.422], ["Si", "4a", 0.8272, 0.8272, 0.8272]]}}, "notes_on_the_results": {"notes": ["With a gap as narrow as this crystal's, r²SCAN can put the wrong valley lowest, as it does in Ge.", "No moments survive from a start with parallel spins.", "The band gap is indirect, from a point near k = (0.28, 0, 0) to a point near k = (0.22, 0, 0). At their nearest, the two edges' k-points lie 0.05 Å⁻¹ apart. The least direct gap lies at a point near k = (0.28, 0, 0). Here k is in the reciprocal axes of the conventional cell.", "In r²SCAN, a gap as narrow as this crystal's is often half the real one, or less."]}, "run_times": {"relaxation_and_ground_state": ["The learned potential PET-MAD, first guess at the structure, which DFT may not use (12 atoms): 14 s on 4 vCPUs (AMD EPYC).", "r²SCAN single point, 2 runs (12 atoms): 8 s (128 k-points) and 28 s (32 k-points, spin-polarised) on 4 vCPUs.", "r²SCAN relaxation (12 atoms, 54 k-points, 4 steps): 11 s on 4 vCPUs (AMD EPYC).", "r²SCAN single point with band energies, 3 runs (12 atoms, 5×5×5 k-mesh): from 18 s (bands at 14 k-points) to 29 s (bands at 36 k-points) on 4 vCPUs (Intel Xeon), summing to 66 s.", "Together these used 8.5 vCPU-minutes."]}}